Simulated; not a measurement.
{"formula": "Mg3Pd2Ga3", "space_group": "Cmcm", "property": "optical response and colour of a metal", "method": {"name": "r²SCAN", "program": "dft", "known_error": "In our tests on 21 metals, its reflectance near 633 nm missed the measured one by 4 percentage points in the median, but by 19 to 28 in copper, TiN and AuAl₂, and in an earlier test by 38 in VN."}, "notes": ["The spectrum is that of independent particles, without local fields or spin–orbit coupling. The free electrons' damping isn't calculated, but taken as 0.1 eV. The transitions between bands are smeared by 0.1 eV, and their lifetimes, which would smooth peaks and dips, are left out.", "A reflectance is a flat surface's at normal incidence, and the colour is that of its mirror reflection in daylight. They and ε are means over polarisations. The film is free-standing and has that mean ε, and the sunlight is AM1.5G. The sphere is far smaller than the wavelength, and a value for a range is a mean over photon energy.", "The lowest plasmon is taken as the first energy at which ε₁ rises through zero with an ε₂ under 2, or under 5 if that zero is sharp. The strongest peak of energy loss can lie far higher. Over 8 eV ε₁ often grazes zero, so the plasmon can be many eV wide, and another zero could have counted. Its energy hasn't been tested against measurement."], "values": {"unscreened_plasma_energy_of_free_electrons_eV": 6.02, "least_unscreened_plasma_energy_over_polarisations_eV": 4.84, "polarisation_of_plasmon_and_onset": "along c", "lowest_plasmon_eV": 13.67, "interband_onset_eV": null, "reflectance_percent": {"450 nm": 58, "550 nm": 70, "633 nm": 75, "650 nm": 77}, "permittivity_at_633_nm": {"ε1": -16, "ε2": 12}, "interband_ε2": {"0.5 eV": 107, "0.75 eV": 63, "1 eV": 42, "1.25 eV": 31, "1.5 eV": 21, "2 eV": 12, "3 eV": 9.6, "5 eV": 4.3}, "plasmonic_quality_−ε1/ε2_at_633_nm": 1.3, "colour_CIELAB": {"L*": 87, "a*": -1, "b*": 10, "C*": 10}, "sunlight_absorbed_by_an_opaque_piece_percent": 24, "daylight_through_a_10_nm_film_percent": 30, "width_of_hyperbolic_range_eV": 0.0, "absorption_of_a_small_sphere_in_water_um2_per_um3": {"400 to 700 nm": 20, "700 to 1350 nm": 2.6}, "mean_interband_ε2_from_800_to_2500_nm": 47}, "structure": {"cell": {"a": 4.231, "b": 9.791, "c": 13.723}, "sites": [["Mg", "4c", 0, 0.1541, 0.25], ["Mg", "8f", 0, 0.425, 0.1104], ["Pd", "8f", 0, 0.2875, 0.6065], ["Ga", "4c", 0, 0.8685, 0.25], ["Ga", "8f", 0, 0.1203, 0.0384]], "relaxed_in": "r²SCAN", "starting_structure": "a calculated one from the Alexandria database"}, "ground_state": {"method": "r²SCAN", "program": "dft", "energy_above_hull_meV_per_atom": 31, "magnetic_order": "none"}, "notes_on_the_results": {"notes": ["The free electrons' plasma energy is 6.02 eV (6.5 along a, 4.8 along b and 6.5 along c). The plasmon is given for light polarised along c, where the crystal conducts best. With the transitions between bands, the lowest plasmon lies at 13.67 eV, where that polarisation's ε₁ rises through zero and ε₂, with the free electrons' part, is 0.68.", "For light polarised along c, the ε₂ of the transitions between bands is already over 1 at 0.3 eV, the lowest energy that is looked at, so no onset is given. A clear window, in which it stays under 1 just above the plasmon, is looked for only where the plasmon lies under 5 eV.", "At 633 nm, depending on the polarisation, it reflects 74% along a, 78% along b and 75% along c, a contrast of 4 points.", "The absorption of a small sphere of it in water has no strong, clear peak between 0.5 and 5 eV, but rises to 124 μm² per μm³ by 5 eV. The sphere's plasmon needs ε₁ near −3.5 and a small ε₂."]}, "run_times": {"this_property": ["r²SCAN single point with independent-particle optics (16 atoms, 240 k-points, 120-point k-mesh for the optics, 212 bands, k·p interpolation between the k-points): 79 s on 16 vCPUs (Intel Xeon)."]}}